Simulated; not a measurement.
{"formula": "Cs3HoTm2Se6", "space_group": "C2/m", "property": "band gap", "method": {"name": "HSE06, without phonons or spin–orbit coupling", "program": "our DFT code", "known_error": "In our tests on six semiconductors with 4f electrons in the core, HSE06's gap was narrower than the measured one, mostly an edge of absorption, by 0.35 eV on average and by up to 0.6."}, "notes": ["HSE06's band edges were sought on its k-mesh, at points where the ground state's bands lie at or near their edges, and where its own levels pointed to a narrower gap. So a place that symmetry doesn't fix is usually taken from those bands, and is only rough.", "Real 4f levels can lie within the gap, and absorb light below it.", "Coordinates of k are in the reciprocal axes of the conventional cell.", "The remaining notes are on the crystal's structure and ground state.", "Ho and Tm are calculated as trivalent, with their 4f electrons held in the core, so those moments and levels are left out. Their PAW files are pslibrary's, regenerated with an added f projector that was set by agreement with VASP.", "Tm's empty 4f level may really lie below the conduction band, and narrow the gap."], "values": {"band_gap_eV": 2.57, "gap_type": "indirect", "valence_top_at": "Γ", "conduction_bottom_at": "zone-boundary point k = (0, 1, 0)", "least_direct_gap_eV": 3.08, "least_direct_gap_at": "near k = (0.51, 0.3, −0.45)"}, "structure": {"cell": {"a": 7.204, "b": 12.481, "c": 8.641, "beta": 106.13}, "sites": [["Cs", "2a", 0, 0, 0], ["Cs", "4g", 0, 0.3339, 0], ["Ho", "2d", 0, 0.5, 0.5], ["Tm", "4h", 0, 0.1667, 0.5], ["Se", "4i", 0.2261, 0, 0.6846], ["Se", "8j", 0.2294, 0.3323, 0.6849]], "relaxed_in": "r²SCAN+rVV10", "starting_structure": "a calculated one from the Alexandria database"}, "ground_state": {"method": "r²SCAN+rVV10", "program": "our DFT code", "energy_above_hull_meV_per_atom": 1, "band_gap_eV": 2.1, "magnetic_order_without_4f_moments": "none"}, "run_times": {"this_property": ["Our DFT code, HSE06 single point with band energies (12 atoms, 30 k-points, bands at 4 k-points): 5.8 min on 16 vCPUs (Intel Xeon)."]}}